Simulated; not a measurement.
{"film": "amorphous La₂Hf₂O₇", "guest": "Ir", "method": "Plane-wave PAW DFT in our DFT code, at Γ, in fixed periodic cells with one added atom of the guest. Many starts were proposed by a learned potential, and r²SCAN found every structure here, with a cutoff of 330 eV, coarse grids and a held total spin. Energies are single points at those structures, with a free spin and the program's search for lower electronic states, in r²SCAN, r²SCAN+rVV10 and PBEsol at 570 eV, and in HSE06 and DD-PBE0 at 510 eV. (The cutoffs are smooth, and the program's warnings quote their upper ends, 10% higher.) Another method may prefer another site, spin or path than r²SCAN's. DD-PBE0 is PBE0 with 1/ε∞ of exact exchange, here 0.24. A full shell with a wide gap was tested for a magnetic state only in r²SCAN. There is no spin–orbit coupling, and no thermal or zero-point term. A cell's highest filled and lowest empty Kohn–Sham levels are given where they lie at the guest, shifted for its images, which can put them outside the gap.", "cells": "The film is modelled by 6 periodic cells, with no surface, which were chosen from 8 for a low energy and a wide gap. First the learned potential PET-MAD-S 1.6 quenched them from the melt at a median rate of about 80 K/ps, with springs to keep hot anions from pairing. r²SCAN, in an earlier build of our DFT code, then aged each by keeping whichever of over 100 local disturbances lowered it, and r²SCAN+rVV10 relaxed it to zero stress. This record uses 2 of them.", "check_against_measurements": "We found no measured energy of solution or charge level to check these against. Ten ions' bonds in silica, two silicate glasses and As₂Se₃ were a mean of 3.7% from those in X-ray absorption, and mostly too long, which missed our mark of 3%. The measured ions have compensating charges nearby, which these lack, and six are in a glass of another composition.", "known_errors": "Cells scatter by a median 0.14 eV, and in 10 trials another seed's first search moved the stablest energy by a mean of 0.15 eV (each about 6% of a typical one), and at worst by 0.65 eV. In cells four times as large, 9 energies at charge +1 moved by a mean of 0.02 eV (about 1%), 16 at +2 by 0.10 eV (2%), and 10 at higher charges by 0.25 eV (5%), and at worst by 0.53 eV. About a tenth of charged sites have a potential that is centred away from the guest, and can be further off. VASP's r²SCAN, at the same structures, differed from 21 energies of solution by a mean of 0.04 eV (1.5%). A search twice as hard found a site over 0.1 eV lower for 16 of 81 charges, and ended that much higher for 3. Real films have rarer and deeper sites, and other defects, than a few small cells do, and their density may differ.", "film_alone": {"atoms_in_a_cell": {"Hf": 20, "La": 20, "O": 70}, "density_g_per_cm3": 7.73, "r²SCAN_permittivity_at_Γ_as_a_median_of_three_cells": {"static": 21.91, "optical": 4.13}, "gap_at_Γ_eV": {"r²SCAN": 4.1, "r²SCAN+rVV10": 4.03, "PBEsol": 3.6, "HSE06": 5.19, "DD-PBE0": 5.84}}, "definitions": "An energy of solution is that of moving one atom from its own crystal (fcc Ir, relaxed in each semilocal method on a dense mesh), or from the vacuum, to the lowest site found in a cell. Any electrons go to or from the middle of that method's gap. A real contact sets another Fermi level, and each eV higher adds the charge × 1 eV, so a negative energy needn't mean that the metal dissolves. A charge is the whole cell's, and needn't be the guest's oxidation state. Its images are corrected by Kumagai and Oba's scheme. Charges from −1 to +3 were tried. A learned potential relaxed over 100 starts in a cell, in its voids and its bonds, and at each charge r²SCAN relaxed the lowest few and some others. In cell 1 r²SCAN also started from low sites found there for Ni and Mo. In cell 2 r²SCAN also started from low sites found there for Mo and Ru. The guest replaces no atom, so a slow reaction with the film could end lower. A charge has values only if r²SCAN leaves no loose electron, hole or spin in the film in at least half of the cells, though the film's own bonds may take up or give a pair of electrons. A level under 0 or over the gap lies in a band. Two of the film's atoms count as bonded up to 0.33 Å over their covalent radii's sum, unless both are Si, Ge, B or P and they share two or more N, O or C neighbours. A bond is listed as broken or made only if their distance also changes by over 0.5 Å, and a metal's contacts with metals, Si or Ge aren't listed.", "stablest_charge_at_mid-gap": {"r²SCAN": "+1", "r²SCAN+rVV10": "+1", "PBEsol": "+1", "HSE06": "+1", "DD-PBE0": "+1"}, "its_mean_energy_of_solution_eV": {"from_its_crystal": {"r²SCAN": 2.62, "r²SCAN+rVV10": 2.5, "PBEsol": 2.58}, "from_the_free_atom": {"r²SCAN": -4.48, "r²SCAN+rVV10": -5.08, "PBEsol": -5.8, "HSE06": -4.14, "DD-PBE0": -4.15}}, "references'_moments_μB": {"the_free_atom": 3.0}, "mean_charge_levels_over_the_valence_edge_eV": {"r²SCAN": {"+3/+2": 1.27, "+2/+1": 1.57, "+1/−1": 2.36}, "r²SCAN+rVV10": {"+3/+2": 1.26, "+2/+1": 1.55, "+1/−1": 2.35}, "PBEsol": {"+3/+2": 0.87, "+2/+1": 1.21, "+1/−1": 2.09}, "HSE06": {"+3/+2": 1.83, "+2/+1": 2.27, "+1/−1": 3.16}, "DD-PBE0": {"+3/+2": 2.17, "+2/+1": 2.61, "+1/−1": 3.49}}, "methods_agree_on": {"the_stablest_charge": true, "the_sign_from_its_crystal": true, "the_sign_from_the_free_atom": true}, "by_charge": {"−1": {"mean_from_its_crystal_eV": {"r²SCAN": 3.23, "r²SCAN+rVV10": 3.16, "PBEsol": 3.16}, "mean_from_the_free_atom_eV": {"r²SCAN": -3.87, "r²SCAN+rVV10": -4.42, "PBEsol": -5.21, "HSE06": -3.0, "DD-PBE0": -3.01}, "r²SCAN_lowest_sites": {"cell 1": {"from_its_crystal_eV": 3.21, "charge_correction_in_that_eV": 0.1, "film's_bonds_changed": "none", "neighbours_Å": "O 2.00, O 2.13, La 2.81", "guest's_Bader_charge_e": -0.54, "cell's_moment_μB": 0, "highest_filled_level": {"over_the_film's_valence_edge_eV": 1.85, "share_on_the_guest": 0.69}, "atoms_within_3.6_Å_of_the_guest_xyz": "O 1.41 1.27 0.63; O -1.58 -1.21 -0.75; La 0.45 -1.44 -2.38; Hf 2.92 0.10 -0.06; O -1.64 2.35 -0.67; Hf -2.47 0.55 -1.56; La -2.09 -1.49 1.68; O -1.54 0.62 2.59; Hf -2.17 2.10 1.36; O -1.25 0.56 -3.06; La 0.77 1.39 2.98; La 0.78 3.37 -0.41"}, "cell 2": {"from_its_crystal_eV": 3.25, "charge_correction_in_that_eV": 0.15, "film's_bonds_changed": {"broken": {"Hf–O": 1, "La–O": 2}, "made": {"La–O": 2}}, "neighbours_Å": "O 2.08, O 2.08, O 2.33, Hf 2.81", "guest's_Bader_charge_e": -0.53, "cell's_moment_μB": 0, "highest_filled_level": {"over_the_film's_valence_edge_eV": 1.47, "share_on_the_guest": 0.6}, "atoms_within_3.6_Å_of_the_guest_xyz": "O -0.75 -1.07 1.62; O 0.91 0.58 -1.78; O -1.41 -1.56 -0.99; Hf 2.23 1.53 -0.37; Hf -0.86 1.99 1.78; Hf -0.22 -1.12 -2.67; Hf -2.65 -0.95 0.75; La 1.57 -0.82 2.32; O 3.24 -0.04 0.47; O -2.78 1.06 1.38; O -1.50 2.93 -0.04; O 0.63 1.29 3.02; La -0.32 -3.35 0.48; O -1.62 0.31 -3.13; O 1.09 -2.72 -2.05"}}}, "0": {"mean_from_its_crystal_eV": {"r²SCAN": 3.11, "r²SCAN+rVV10": 3.02, "PBEsol": 3.36}, "mean_from_the_free_atom_eV": {"r²SCAN": -3.99, "r²SCAN+rVV10": -4.56, "PBEsol": -5.02, "HSE06": -3.3, "DD-PBE0": -3.32}, "r²SCAN_lowest_sites": {"cell 1": {"from_its_crystal_eV": 3.1, "film's_bonds_changed": "none", "neighbours_Å": "O 1.95, O 2.01, La 2.79", "guest's_Bader_charge_e": -0.1, "cell's_moment_μB": 1.0, "guest's_Hirshfeld_moment_μB": 0.76, "highest_filled_level": {"over_the_film's_valence_edge_eV": 1.5, "share_on_the_guest": 0.61}, "lowest_empty_level": {"over_the_film's_valence_edge_eV": 2.64, "share_on_the_guest": 0.66}, "atoms_within_3.6_Å_of_the_guest_xyz": "O 1.27 1.43 0.40; O -1.24 -1.38 -0.77; La -0.90 2.63 0.31; Hf -2.88 -0.46 -0.08; La 0.12 -3.08 0.39; O 1.09 -2.02 -2.12; La -0.64 -0.50 -3.11; O -1.48 1.87 -2.38; O -2.69 -1.06 1.86; O -3.14 1.54 -0.06; O 1.41 -2.35 2.25"}, "cell 2": {"from_its_crystal_eV": 3.12, "film's_bonds_changed": {"broken": {"Hf–O": 1, "La–O": 7}, "made": {"Hf–O": 2, "La–O": 4}}, "neighbours_Å": "O 2.02, O 2.03, La 2.85, La 3.04", "guest's_Bader_charge_e": -0.05, "cell's_moment_μB": 1.0, "guest's_Hirshfeld_moment_μB": 0.79, "highest_filled_level": {"over_the_film's_valence_edge_eV": 1.25, "share_on_the_guest": 0.62}, "lowest_empty_level": {"over_the_film's_valence_edge_eV": 2.37, "share_on_the_guest": 0.7}, "atoms_within_3.6_Å_of_the_guest_xyz": "O 0.77 -1.19 1.43; O -0.90 1.05 -1.48; La -0.01 -1.12 -2.62; La 1.86 2.03 -1.28; O 2.89 0.44 0.90; La -1.51 -1.14 2.41; La -1.87 2.49 0.39; O -2.78 0.65 1.36; O 2.51 -0.53 -2.17; Hf 1.97 -0.03 2.72; O 0.16 0.81 3.26; O 0.40 3.52 -0.11"}}}, "+1": {"mean_from_its_crystal_eV": {"r²SCAN": 2.62, "r²SCAN+rVV10": 2.5, "PBEsol": 2.58}, "mean_from_the_free_atom_eV": {"r²SCAN": -4.48, "r²SCAN+rVV10": -5.08, "PBEsol": -5.8, "HSE06": -4.14, "DD-PBE0": -4.15}, "r²SCAN_lowest_sites": {"cell 1": {"from_its_crystal_eV": 2.51, "charge_correction_in_that_eV": 0.05, "film's_bonds_changed": "none", "neighbours_Å": "O 2.06, O 2.08, O 2.11, O 2.13, Hf 2.65, La 2.91", "guest's_Bader_charge_e": 0.47, "cell's_moment_μB": 0, "highest_filled_level": {"over_the_film's_valence_edge_eV": 1.48, "share_on_the_guest": 0.64}, "atoms_within_3.6_Å_of_the_guest_xyz": "O 0.24 1.60 1.27; O -1.98 -0.47 0.43; O -0.08 -1.80 -1.10; O 1.92 0.40 -0.82; Hf 1.93 -1.75 -0.44; La -1.77 -0.28 -2.29; O 2.68 -0.84 1.35; La -1.01 -2.70 1.38; O -0.07 1.37 -2.97; La 1.88 2.86 -0.15; La -1.84 2.67 1.20; O -2.49 2.03 -1.46"}, "cell 2": {"from_its_crystal_eV": 2.73, "charge_correction_in_that_eV": 0.02, "film's_bonds_changed": "none", "neighbours_Å": "O 2.03, O 2.04, O 2.09, O 2.13", "guest's_Bader_charge_e": 0.35, "cell's_moment_μB": 0, "highest_filled_level": {"over_the_film's_valence_edge_eV": 0.79, "share_on_the_guest": 0.59}, "atoms_within_3.6_Å_of_the_guest_xyz": "O -1.16 -1.25 -1.10; O -0.71 -1.06 1.60; O 0.90 0.60 -1.79; O 0.92 1.31 1.41; Hf 2.27 1.55 -0.47; Hf -2.61 -0.90 0.61; Hf -0.94 2.18 1.54; La 1.72 -0.96 2.28; Hf -0.05 -1.10 -2.86; O -2.78 1.11 1.18; O 3.22 -0.04 0.38; La -0.22 -3.32 0.30; O -1.48 3.03 -0.21"}}}, "+2": {"mean_from_its_crystal_eV": {"r²SCAN": 3.1, "r²SCAN+rVV10": 2.96, "PBEsol": 3.16}, "mean_from_the_free_atom_eV": {"r²SCAN": -4.0, "r²SCAN+rVV10": -4.62, "PBEsol": -5.21, "HSE06": -3.81, "DD-PBE0": -3.84}, "r²SCAN_lowest_sites": {"cell 1": {"from_its_crystal_eV": 2.99, "charge_correction_in_that_eV": 0.25, "film's_bonds_changed": "none", "neighbours_Å": "O 1.96, O 2.03, O 2.04, O 2.05, La 2.99", "guest's_Bader_charge_e": 0.86, "cell's_moment_μB": 1.0, "guest's_Hirshfeld_moment_μB": 0.7, "highest_filled_level": {"over_the_film's_valence_edge_eV": 0.69, "share_on_the_guest": 0.55}, "lowest_empty_level": {"over_the_film's_valence_edge_eV": 1.7, "share_on_the_guest": 0.62}, "atoms_within_3.6_Å_of_the_guest_xyz": "O 0.21 1.52 1.22; O -1.94 -0.47 0.40; O -0.04 -1.69 -1.14; O 1.83 0.37 -0.86; Hf 1.98 -1.78 -0.47; La -1.79 -0.27 -2.38; O 2.69 -0.85 1.29; La -1.02 -2.75 1.41; O -0.06 1.34 -3.00; La -1.87 2.70 1.16; La 1.93 2.90 -0.18; O -2.47 2.01 -1.49"}, "cell 2": {"from_its_crystal_eV": 3.21, "charge_correction_in_that_eV": 0.2, "film's_bonds_changed": {"broken": {"Hf–O": 1, "La–O": 5}, "made": {"Hf–O": 1, "La–O": 6}}, "neighbours_Å": "O 1.99, O 2.04, O 2.04, O 2.04", "guest's_Bader_charge_e": 0.88, "cell's_moment_μB": 1.0, "guest's_Hirshfeld_moment_μB": 0.72, "highest_filled_level": {"over_the_film's_valence_edge_eV": 0.91, "share_on_the_guest": 0.61}, "lowest_empty_level": {"over_the_film's_valence_edge_eV": 1.78, "share_on_the_guest": 0.63}, "atoms_within_3.6_Å_of_the_guest_xyz": "O 0.81 -1.06 1.47; O -0.34 -1.77 -0.95; O 0.50 1.58 1.18; O -0.63 1.39 -1.36; La 0.42 -0.49 -2.85; La -1.42 -0.58 2.58; La 1.80 2.34 -0.87; Hf 1.99 0.37 2.46; O -2.68 1.13 1.44; O 3.06 0.84 0.76; O -2.36 -2.12 0.81; O 2.58 0.43 -2.13; La -1.70 2.95 0.50"}}}, "+3": {"mean_from_its_crystal_eV": {"r²SCAN": 3.89, "r²SCAN+rVV10": 3.71, "PBEsol": 4.09}, "mean_from_the_free_atom_eV": {"r²SCAN": -3.21, "r²SCAN+rVV10": -3.87, "PBEsol": -4.28, "HSE06": -3.05, "DD-PBE0": -3.09}, "r²SCAN_lowest_sites": {"cell 1": {"from_its_crystal_eV": 3.57, "charge_correction_in_that_eV": 0.38, "film's_bonds_changed": {"broken": {"Hf–O": 1, "La–O": 3}, "made": {"La–O": 4}}, "neighbours_Å": "O 1.87, O 1.91, O 2.04, O 2.17, La 3.00, La 3.62", "guest's_Bader_charge_e": 1.2, "cell's_moment_μB": 2.0, "guest's_Hirshfeld_moment_μB": 1.22, "highest_filled_level": {"over_the_film's_valence_edge_eV": 0.34, "share_on_the_guest": 0.58}, "lowest_empty_level": {"over_the_film's_valence_edge_eV": 1.89, "share_on_the_guest": 0.55}, "atoms_within_3.6_Å_of_the_guest_xyz": "O 1.82 0.42 0.12; O -1.85 -0.44 0.23; O 0.39 -1.28 1.54; O -0.21 1.43 -1.62; La -0.76 2.75 0.91; O -0.50 -2.67 -1.61; Hf 2.38 -0.65 2.05; La 0.97 -3.35 -0.04"}, "cell 2": {"from_its_crystal_eV": 4.21, "charge_correction_in_that_eV": 0.52, "film's_bonds_changed": {"broken": {"Hf–O": 1, "La–O": 5}, "made": {"Hf–O": 1, "La–O": 6}}, "neighbours_Å": "O 1.91, O 1.93, O 2.02, O 2.02", "guest's_Bader_charge_e": 1.23, "cell's_moment_μB": 2.0, "guest's_Hirshfeld_moment_μB": 1.28, "highest_filled_level": {"over_the_film's_valence_edge_eV": 0.1, "share_on_the_guest": 0.5}, "lowest_empty_level": {"over_the_film's_valence_edge_eV": 1.15, "share_on_the_guest": 0.59}, "atoms_within_3.6_Å_of_the_guest_xyz": "O 0.81 -1.03 1.39; O -0.66 1.28 -1.28; O -0.32 -1.75 -0.95; O 0.51 1.58 1.16; La 0.42 -0.49 -2.91; La -1.47 -0.57 2.62; Hf 1.99 0.41 2.47; O -2.64 1.15 1.42; La 1.92 2.44 -0.89; O -2.33 -2.11 0.80; O 3.06 0.87 0.76; O 2.54 0.46 -2.11; La -1.71 3.03 0.52"}}}}, "doubts": ["Some of these results are doubtful; see the notes after them."], "notes_on_the_results": {"doubts": ["At charge +2 in cell 2, the film ends 0.08 eV lower in r²SCAN once the guest is taken out again, and that gain isn't counted.", "At charge +3 in cell 2, the film ends 0.08 eV lower in r²SCAN once the guest is taken out again, and that gain isn't counted."]}, "run_times": ["the guest's starting places, by geometry alone, 2 runs: 7 to 12 s each on 4 vCPUs (AMD EPYC 9755, Intel Xeon).", "relaxations with a learned potential, and not DFT, 20 runs (111 atoms): 5 to 15 s each on one shared H100.", "relaxations at each charge, in r²SCAN at the searches' cutoff, in our DFT code, 2 runs (111 atoms): 289 to 314 s each on one H100.", "relaxations at each charge, in r²SCAN at the searches' cutoff, in our DFT code, 11 runs (111 atoms): 1,001 to 3,263 s each on 4 vCPUs (AMD EPYC, AMD EPYC 9755, Intel Xeon).", "single points in r²SCAN, then r²SCAN+rVV10, then PBEsol, with the search for lower states, in our DFT code, 12 runs (110 to 111 atoms): 350 to 723 s each on 8 vCPUs (AMD EPYC 9755, Intel Xeon, Intel Xeon 6975P-C).", "single points in HSE06, then DD-PBE0, with the search for lower states, in our DFT code, 12 runs (110 to 111 atoms): 18 to 60 s each on one H100.", "relaxations of the film with the guest taken out, in r²SCAN at the searches' cutoff, in our DFT code, 2 runs (110 atoms): 799 to 1,023 s each on 4 vCPUs (AMD EPYC 9755).", "single points in r²SCAN, with the search for lower states, in our DFT code, 2 runs (110 atoms): 120 to 364 s each on 8 vCPUs (AMD EPYC 9755).", "the free atom in r²SCAN, in our DFT code (1 atoms): 272 s on 8 vCPUs (AMD EPYC).", "the free atom in r²SCAN+rVV10, in our DFT code (1 atoms): 353 s on 8 vCPUs (AMD EPYC).", "the free atom in PBEsol, in our DFT code (1 atoms): 389 s on 8 vCPUs (AMD EPYC).", "the free atom in HSE06, in our DFT code (1 atoms): 138 s on 8 vCPUs (AMD EPYC).", "the free atom in DD-PBE0, in our DFT code (1 atoms): 143 s on 8 vCPUs (AMD EPYC).", "the guest's own crystal, relaxed in r²SCAN, in our DFT code (1 atoms): 13 s on 8 vCPUs (AMD EPYC).", "the guest's own crystal, relaxed in r²SCAN+rVV10, in our DFT code (1 atoms): 15 s on 8 vCPUs (AMD EPYC).", "the guest's own crystal, relaxed in PBEsol, in our DFT code (1 atoms): 10 s on 8 vCPUs (AMD EPYC)."]}